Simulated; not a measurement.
{"formula": "GaAs", "space_group": "F-43m", "property": "a dopant's or impurity's charge states, levels and formation energy", "of": {"defect": "interstitial Mg"}, "series": ["Guests between the atoms in GaAs (F-43m)", "Mg between the atoms in different crystals"], "results": {"r²SCAN": {"method": {"name": "r²SCAN supercell at one k-point, searched from several starting structures in PBEsol, with more supplied afterwards, corrected for its size, and set against HSE06's band edges, with the energies of the states that are stable or nearly so from a larger supercell of 128 atoms at four k-points", "program": "VASP 6.6.1 for the supercells and the alignment of the band edges, and our DFT code for the host's permittivities, gap in HSE06 and competing phases, with our own scripts for the search, the relaxations and the size correction", "known_error": "As it's run here, against 10 measured levels of interstitials (all in Si or Ge), this method was 0.08 eV off on average, or 7% of the gap (18% at worst), where guessing mid-gap is 27% off. Any that it didn't find in the gap (2) count as at its edge. That passed our mark. The tests of the method as it's run here weren't blind: the calculation, and our rules for which values count, were refined after results on those cases had been seen, though nothing was fitted to them. Formation energies were checked only for 8 interstitial 3d metals in Si, and were 0.43 eV (16%) from measured ones on average, and mostly too low.", "formation_energies": "They are VASP's, all shifted by under 0.01 eV, which is our DFT code's difference from it on single points at a charge of +2, each with its own elements. That is because VASP's PAW files here are lighter."}, "values": {"host_band_gap_in_HSE06_eV": 1.36, "stable_charges": [2, 0], "transition_levels": [{"charges": "+2/0", "above_valence_band_eV": 1.08, "below_conduction_band_eV": 0.27}], "formation_energy_with_fermi_level_at_valence_band_top_eV": {"+2": 0.62, "0": 2.79}, "formation_energy_with_fermi_level_in_mid_gap_eV": 1.98, "growth_for_these_energies": {"favours_the_defect": "most", "chemical_potentials_from_elements_at_0_K_eV": {"Mg": -0.72}, "in_equilibrium_with": ["elemental Ga", "solid Mg₃As₂ from the Materials Project"]}}, "bader_charges": {"method": "Bader's partition of r²SCAN's density in our DFT code, on VASP's structures and spins, in units of e. They are usually much smaller than formal charges.", "by_the_cell's_charge": {"+2": {"guest": 1.64, "nearest_neighbours": [{"element": "Ga", "count": 6, "mean_charge": 0.71, "in_the_perfect_crystal": 0.77}, {"element": "As", "count": 4, "mean_charge": -0.99, "in_the_perfect_crystal": -0.77}]}, "0": {"guest": 1.59, "nearest_neighbours": [{"element": "Ga", "count": 1, "mean_charge": 0.25, "in_the_perfect_crystal": 0.77}, {"element": "As", "count": 4, "mean_charge": -1.03, "in_the_perfect_crystal": -0.77}]}}}, "second_code": {"method": "Our DFT code repeated the stable states in r²SCAN as single points on VASP's structures and spins, with its own PAW files and its own energies of the elements. It then searched each for a lower electronic state, with the spin free and the atoms held. The structures, the band edges, any change in a larger supercell and any hydrogen-like estimate are taken from the first calculation, so those aren't checked.", "levels_above_valence_band": {"(+2/0)": {"VASP_eV": 1.08, "dft_eV": 1.1, "difference_as_percent_of_the_gap": 1.0}}, "formation_energy_from_the_elements_in_mid_gap": {"VASP_eV": 1.26, "dft_eV": 1.26, "difference_as_percent": -0.1}, "search_by_charge": {"+2": "It found no state more than 0.05 eV lower.", "0": "It found no state more than 0.05 eV lower."}}}, "HSE06": {"method": {"name": "HSE06 supercell at one k-point, with the atoms relaxed from where r²SCAN left them after a search in PBEsol, and from the structures that were supplied afterwards, and corrected for its size, with r²SCAN's changes of energy in a larger supercell of 128 atoms at four k-points", "program": "Our DFT code, after the semilocal runs in VASP 6.6.1, with our own scripts for the search, the relaxations and the size correction", "known_error": "As it's run here, against 9 measured levels of interstitials (all in Si or Ge), this method was 0.13 eV off on average, or 12% of the gap (28% at worst), where guessing mid-gap is 26% off. Any that it didn't find in the gap (2) count as at its edge. That missed our pass mark, since it lacked over a fifth of the levels. It gave no value for 1 more. The tests of the method as it's run here weren't blind: the calculation, and our rules for which values count, were refined after results on those cases had been seen, though nothing was fitted to them."}, "values": {"host_band_gap_eV": 1.36, "stable_charges": [2, 0], "transition_levels": [{"charges": "+2/0", "above_valence_band_eV": 1.15}]}, "second_code": {"method": "For a random sample, VASP repeated this study in HSE06 with its own PAW files, from the same structures of r²SCAN's and those that were supplied, which it relaxed. It shares the host's gap, the step from the supercell's k-point to the valence-band top, the permittivity and r²SCAN's changes in a larger supercell. It tried only the spins that those structures had, and made no search for a lower state.", "levels_above_valence_band": {"(+2/0)": {"dft_eV": 1.15, "VASP_eV": 1.15, "difference_as_percent_of_the_gap": 0.3}}, "formation_energy_from_the_elements_in_mid_gap": {"dft_eV": 1.27, "VASP_eV": 1.23, "difference_as_percent": -3.3}}}, "DD-RSH-CAM": {"method": {"name": "DD-RSH-CAM supercell at one k-point, with the atoms relaxed from where r²SCAN left them after a search in PBEsol, and from the structures that were supplied afterwards, and corrected for its size, with r²SCAN's changes of energy in a larger supercell of 128 atoms at four k-points", "program": "Our DFT code, after the semilocal runs in VASP 6.6.1, with our own scripts for the search, the relaxations and the size correction", "known_error": "As it's run here, against 9 measured levels of interstitials (all in Si or Ge), this method was 0.23 eV off on average, or 20% of the gap (54% at worst), and mostly too high, where guessing mid-gap is 26% off. Any that it didn't find in the gap (2) count as at its edge. That missed our pass mark, since it lacked over a fifth of the levels. It gave no value for 1 more. The tests of the method as it's run here weren't blind: the calculation, and our rules for which values count, were refined after results on those cases had been seen, though nothing was fitted to them."}, "values": {"host_band_gap_eV": 1.57, "stable_charges": [2, 0], "transition_levels": [{"charges": "+2/0", "above_valence_band_eV": 1.19, "below_conduction_band_eV": 0.38}]}, "second_code": {"method": "For a random sample, VASP repeated this study in DD-RSH-CAM with its own PAW files, from the same structures of r²SCAN's and those that were supplied, which it relaxed. It shares the host's gap, the step from the supercell's k-point to the valence-band top, the permittivity and r²SCAN's changes in a larger supercell. It tried only the spins that those structures had, and made no search for a lower state."}}}, "formation_energy_from_the_elements_in_mid_gap": {"about": "The guest comes from its element at 0 K, and any atom that it replaces returns to its own, so no compound limits their chemical potentials. The Fermi level is in the middle of HSE06's gap, and each method has its own lowest charge there. The elements have r²SCAN's structures and magnetic orders in each method, but for weak moments and moves worth under 0.05 eV, and any change that r²SCAN found in a larger supercell is added in each. Unless it's noted otherwise, the r²SCAN and rev-vdW-DF2 values are VASP's, shifted by our DFT code's difference from it on single points in r²SCAN. The HSE06 value comes from the same code and supercells as its levels, with no dispersion forces. The rev-vdW-DF2 value comes from single points in VASP on r²SCAN's structures and spins, at each charge within 0.5 eV of the lowest in r²SCAN. HSE06's and rev-vdW-DF2's formation energies haven't been checked against measurements.", "r²SCAN": {"program": "VASP, shifted towards our DFT code", "charge": 2, "energy_eV": 1.26}, "HSE06": {"program": "our DFT code", "charge": 2, "energy_eV": 1.27, "by_charge_with_fermi_level_at_valence_band_top_eV": {"+2": -0.09, "0": 2.21}}, "rev-vdW-DF2": {"program": "VASP, shifted towards our DFT code", "charge": 2, "energy_eV": 1.31}, "agreement": {"on_the_sign": "they agree", "spread_eV": 0.05, "spread_as_percent_of_the_mean_size": 4}}, "explaining_quantities": {"about": "These are for the first supercell, and the charges that came out stable, except those whose energy is only an estimate. Each functional relaxes from the last one's structure, and stops once it's predicted to gain under 8 meV more (16 in r²SCAN, after its first step), so distances may be a few hundredths of an Å off its own minimum, or still the last one's. One k-point can split bonds that should be equal, by as much as 6% for a soft centre in a narrow gap, and so a splitting of that size doesn't show a real distortion. A guest's move off its site may be false too. Orbitals are Kohn–Sham ones at the supercell's one k-point, which misses the band edges, and count from that functional's own valence-band top with no correction for the cell's charge, so they aren't transition levels. The nearest atoms needn't all be bonded.", "host_band_edges_on_r²SCAN's_structure_with_the_mean_potentials_aligned": {"r²SCAN": {"valence_band_top_eV": 0.0, "conduction_band_bottom_eV": 0.93}, "HSE06": {"valence_band_top_eV": -0.17, "conduction_band_bottom_eV": 1.19}}, "host_static_permittivity_in_r²SCAN_principal_values": [13.6, 13.6, 13.6], "r²SCAN": {"moments_and_shares": "within VASP's atomic spheres", "by_charge": {"+2": {"no_atom_moved_in_this_functional": true, "nearest_atoms_Å": {"As": [2.53, 2.53, 2.55, 2.56], "Ga": [2.93, 2.94, 2.94, 2.94, 2.94, 2.95]}, "largest_move_of_a_host_atom_Å": 0.13, "the_cell's_moment_μB": 0, "highest_filled_orbital": {"percent_on_the_guest": 0}, "lowest_empty_orbital": {"eV": 1.6, "percent_on_the_guest": 7}}, "0": {"no_atom_moved_in_this_functional": true, "nearest_atoms_Å": {"As": [2.42, 2.62, 2.62, 2.63], "Ga": [2.58]}, "largest_move_of_a_host_atom_Å": 2.33, "the_cell's_moment_μB": 0, "highest_filled_orbital": {"eV": 0.11, "percent_on_the_guest": 1}, "lowest_empty_orbital": {"eV": 1.76, "percent_on_the_guest": 0}}}}, "HSE06": {"moments_and_shares": "Hirshfeld's and Voronoi's, in our DFT code", "by_charge": {"+2": {"nearest_atoms_Å": {"As": [2.52, 2.52, 2.53, 2.54], "Ga": [2.93, 2.94, 2.94, 2.94, 2.94, 2.95]}, "largest_move_of_a_host_atom_Å": 0.12, "the_cell's_moment_μB": 0, "highest_filled_orbital": {"eV": -0.28, "percent_on_the_guest": 0}, "lowest_empty_orbital": {"eV": 1.99, "percent_on_the_guest": 12}}, "0": {"nearest_atoms_Å": {"As": [2.42, 2.62, 2.62, 2.63], "Ga": [2.6]}, "largest_move_of_a_host_atom_Å": 2.33, "the_cell's_moment_μB": 0, "highest_filled_orbital": {"eV": 0.18, "percent_on_the_guest": 3}, "lowest_empty_orbital": {"eV": 2.19, "percent_on_the_guest": 1}}}}, "DD-RSH-CAM": {"moments_and_shares": "Hirshfeld's and Voronoi's, in our DFT code", "by_charge": {"+2": {"nearest_atoms_Å": {"As": [2.52, 2.52, 2.53, 2.54], "Ga": [2.93, 2.94, 2.94, 2.94, 2.95, 2.95]}, "largest_move_of_a_host_atom_Å": 0.12, "the_cell's_moment_μB": 0, "highest_filled_orbital": {"eV": -0.26, "percent_on_the_guest": 0}, "lowest_empty_orbital": {"eV": 2.01, "percent_on_the_guest": 12}}, "0": {"nearest_atoms_Å": {"As": [2.42, 2.61, 2.61, 2.62], "Ga": [2.6]}, "largest_move_of_a_host_atom_Å": 2.33, "the_cell's_moment_μB": 0, "highest_filled_orbital": {"eV": 0.26, "percent_on_the_guest": 3}, "lowest_empty_orbital": {"eV": 2.26, "percent_on_the_guest": 2}}}}}, "structure": {"host": {"relaxed_in": "r²SCAN", "relaxed_by": "our DFT code", "cell": {"a": 5.668}, "sites": [["Ga", "4a", 0, 0, 0], ["As", "4c", 0.25, 0.25, 0.25]], "starting_structure": "a measured one from the Crystallography Open Database"}, "defect_in_r²SCAN": {"supercell_vectors_Å": [[-8.502, 0.0, 8.502], [0.0, 8.502, 8.502], [-8.502, 8.502, 0.0]], "the_16_nearest_atoms_from_the_guest_by_charge_Å": {"+2": [["As", -1.46, 1.47, 1.46], ["As", 1.46, 1.47, -1.46], ["As", -1.47, -1.47, -1.47], ["As", 1.48, -1.47, 1.48], ["Ga", 0.0, -2.93, 0.0], ["Ga", 0.01, 0.01, 2.94], ["Ga", -2.94, 0.01, -0.01], ["Ga", 2.94, 0.01, 0.01], ["Ga", -0.01, 0.01, -2.94], ["Ga", 0.0, 2.95, 0.0], ["As", -4.26, -1.43, 1.43], ["As", -1.43, -4.26, 1.43], ["As", -1.43, -1.42, 4.26], ["As", 4.26, -1.43, -1.43], ["As", 1.43, -4.26, -1.43], ["As", 1.43, -1.43, -4.27]], "0": [["As", -1.38, 1.44, -1.37], ["Ga", 1.5, -1.47, 1.5], ["As", 1.64, -1.57, -1.31], ["As", -1.31, -1.57, 1.64], ["As", 1.59, 1.35, 1.59], ["Ga", -2.69, -0.1, -2.68], ["Ga", 0.15, 2.74, -2.68], ["Ga", -2.69, 2.74, 0.16], ["Ga", 0.18, -2.95, -2.67], ["Ga", -2.68, -2.95, 0.18], ["Ga", 3.01, -0.12, -2.69], ["Ga", -2.69, -0.12, 3.02], ["Ga", 3.0, 2.73, 0.17], ["Ga", 0.16, 2.72, 3.0], ["Ga", 3.08, -3.03, 0.08], ["Ga", 0.08, -3.03, 3.09]]}}}, "notes": {"on all the methods": ["Charges from +2 to −2 were calculated, in a supercell of 54 atoms whose images lie 12.0 Å apart. There, at one mean-value k-point, away from Γ, VASP relaxed 40 defect structures with PBEsol, and then, with r²SCAN, the best at each charge that the defect held. A relaxation stops, often at its first step in the second functional, once it is predicted to gain under 4 meV more in the first or 8 meV in the second (16 after its first step), and that gain is counted. One that runs out of steps may have up to 50 meV left. The size correction (after Kumagai and Oba) uses a static permittivity of 13.6. Of the structures in PBEsol, 24 began from random places, at charges of +2 and +1, and seven of these came to no usable end. Where PBEsol left other forms near the best there, the lowest few were relaxed in r²SCAN too. Last, two in PBEsol began from the best structure of a nearby charge. That stage found no clearly lower state that is counted. After all that, two more structures were supplied, since other runs of ours suggested a lower state or a further stable charge. At +1 and 0 there were two that we had reached by relaxations, at this charge or others, from a structure that our searches by DFT had found for another guest in this crystal. Each was relaxed in r²SCAN in the first supercell and, if it was sound there, in the larger one, which decides. That lowered r²SCAN's own state by 1.55 eV at 0. At +1 it came to no usable end in r²SCAN. Each form that we had reached so was also tried in PBEsol at any nearby charge where it seemed promising, and only the best were supplied.", "But for what was supplied, only its likeliest places and some random ones were calculated, so a lower one may have been missed.", "A guest that takes a host atom's site, and leaves that atom between the others, can count as this defect too, but the search often misses such forms. The values aren't compared with those of the two as separate defects, which may cost less.", "At a charge of 0 it has in effect taken one Ga's site in the first supercell, so the atom without a site is the host's.", "Only the nearest neighbours are listed, so longer bonds may be left out.", "Every value leaves out spin–orbit coupling, which in r²SCAN narrows the host's gap by 0.11 eV (11%).", "The host was relaxed with its symmetry kept. On a coarser k-mesh that both codes took, VASP's gap with the supercell's PAW files differs from our DFT code's in HSE06 by −0.016 eV (−1.2%), and in DD-RSH-CAM by −0.075 eV (−4.7%). The conduction-band bottom is set by our DFT code's gap, so depths below it from VASP's cells would change by as much against VASP's own.", "DD-RSH-CAM's share of exact exchange comes from the electronic permittivity in r²SCAN, and wasn't made self-consistent. Fitted to the screening in the random-phase approximation on r²SCAN's bands, its inverse range is 1.20 Å⁻¹.", "The search can still miss a lower structure. In 91 settled defects of a random sample, twelve further random starting structures at each charge that they held lowered the least energy at some Fermi level by over 0.1 eV in 11, in r²SCAN's first supercell. The median of those falls was 0.4 eV (17% of the gap), and the largest 1.9 eV. Counting unstable charges too, 27 of 424 states fell by over 0.1 eV. This record's values include no such further random structures.", "To scale any error here, 0.1 eV is 7.4% of this crystal's gap in HSE06. The tests and other runs of ours that the methods' notes cite mostly used earlier builds of the programs."], "on r²SCAN": ["Aligned by the mean electrostatic potential, HSE06's valence-band top lies 0.17 eV below r²SCAN's, and its conduction-band bottom 0.25 eV above r²SCAN's, whose gap is 0.93 eV with the supercell's settings. Unless it is said below, a deep level stays put while those edges move, so its depth changes by that edge's shift.", "With r²SCAN, VASP also relaxed the states that are stable or nearly so in a larger supercell, of 128 atoms whose images lie 16.0 Å apart, and corrected them likewise. That changed their energies by −0.03 eV at +2 and −0.06 eV at 0. In that cell they and the perfect crystal were last relaxed with four k-points in place of one, which by itself changed their energies by up to 0.04 eV. The results include those changes, while the structures are the first cell's. Any other charge takes the change of the nearest one that was repeated. Counting from the valence-band top, the first cell alone gave (+2/0) at 1.10 eV.", "The level (+2/0) takes more than one electron at once (negative U), and there the charge +1 lies 0.25 eV higher by a hydrogen-like estimate.", "At a charge of +2, it has 4 As at 2.54 Å and 6 Ga at 2.94 Å. At a charge of 0, it has 4 As at 2.42 to 2.63 Å and 1 Ga at 2.58 Å, and one Ga atom has moved 2.3 Å away from it.", "From its element at 0 K, whatever else that would form, it costs 0.72 eV less.", "With the Fermi level at the valence-band top, the formation energy is 6.60 eV at a charge of −1 and 8.59 eV at −2. By these runs those charges are never stable, and in a larger cell the defect may not keep them.", "The chemical potentials rest on energies at 0 K in r²SCAN, by our DFT code, of the elements, the host and any competing phases, each relaxed within its symmetry and searched for lower magnetic states in small cells. Those phases were picked from lists of known and predicted crystals by earlier calculations and learned potentials' estimates, so one may have been missed. Unmeasured cells that seem to be only the host with a little of the guest weren't counted."], "on HSE06": ["Our DFT code then relaxed the perfect cell and eight of the defect's structures in HSE06, on the same lattice. The perfect cell's atoms hardly moved. The valence-band top is the perfect cell's highest level, moved by HSE06's step from its k-point to the true top, and the gap of 1.4 eV is HSE06's by our DFT code.", "At each structure's end our DFT code searched for a lower electronic state, with the net spin free. The atoms were held in that search, so it can miss a state that is lower only once they have moved. For the states that count it found none more than 0.03 eV lower.", "Last, this hybrid relaxed the defect straight from each supplied structure. At 0 that gave the state that counts, whose gain on relaxing is from there. At +1 that came to no usable end.", "With r²SCAN, VASP also relaxed the states that are stable or nearly so in a larger supercell, of 128 atoms whose images lie 16.0 Å apart, and corrected them likewise. That changed their energies by −0.03 eV at +2 and −0.06 eV at 0. In that cell they and the perfect crystal were last relaxed with four k-points in place of one, which by itself changed their energies by up to 0.04 eV. HSE06 wasn't run in that cell, and its energies at those charges are given the same changes. Any other charge takes the change of the nearest one that was repeated.", "As the Fermi level rises through the gap, the defect's charge goes from +2 to 0. (+2/0) lies 1.15 eV above the valence-band top and 0.21 eV below the conduction-band bottom. It takes more than one electron at once (negative U), and there the charge +1 lies 0.19 eV higher by a hydrogen-like estimate. No negative state was found to be stable in the gap.", "Counting from the valence-band top, the study from r²SCAN's energies, in the same gap, has (+2/0) at 1.08 eV.", "At a charge of +2, it has 4 As at 2.53 Å and 6 Ga at 2.94 Å. At a charge of 0, it has 4 As at 2.42 to 2.63 Å and 1 Ga at 2.60 Å, and one Ga atom has moved 2.3 Å away from it.", "The defect's own relaxation in HSE06 gained 0.00 eV at +2, 0.01 eV at +1, 0.01 eV at 0, 0.01 eV at −1 and 0.01 eV at −2."], "on DD-RSH-CAM": ["Our DFT code then relaxed the perfect cell and eight of the defect's structures in DD-RSH-CAM, on the same lattice. The perfect cell's atoms hardly moved. The valence-band top is the perfect cell's highest level, moved by DD-RSH-CAM's step from its k-point to the true top, and the gap of 1.6 eV is DD-RSH-CAM's by our DFT code. DD-RSH-CAM's share of exact exchange falls from 100% at short range to 9% at long range, which is the inverse of the crystal's electronic permittivity, and is half way between at 0.4 Å.", "At each structure's end our DFT code searched for a lower electronic state, with the net spin free. The atoms were held in that search, so it can miss a state that is lower only once they have moved. For the states that count it found none more than 0.03 eV lower.", "Last, this hybrid relaxed the defect straight from each supplied structure. At 0 that gave the state that counts, whose gain on relaxing is from there. At +1 that came to no usable end.", "With r²SCAN, VASP also relaxed the states that are stable or nearly so in a larger supercell, of 128 atoms whose images lie 16.0 Å apart, and corrected them likewise. That changed their energies by −0.03 eV at +2 and −0.06 eV at 0. In that cell they and the perfect crystal were last relaxed with four k-points in place of one, which by itself changed their energies by up to 0.04 eV. DD-RSH-CAM wasn't run in that cell, and its energies at those charges are given the same changes. Any other charge takes the change of the nearest one that was repeated.", "As the Fermi level rises through the gap, the defect's charge goes from +2 to 0. (+2/0) lies 1.19 eV above the valence-band top and 0.38 eV below the conduction-band bottom. It takes more than one electron at once (negative U), and there the charge +1 lies 0.28 eV higher. No negative state was found to be stable in the gap.", "Counting from the valence-band top, the study from r²SCAN's energies, in HSE06's gap of 1.4 eV, has (+2/0) at 1.08 eV. That puts (+2/0) 0.27 eV below HSE06's conduction-band bottom.", "At a charge of +2, it has 4 As at 2.52 Å and 6 Ga at 2.94 Å. At a charge of 0, it has 4 As at 2.42 to 2.62 Å and 1 Ga at 2.60 Å, and one Ga atom has moved 2.3 Å away from it.", "The defect's own relaxation in DD-RSH-CAM gained 0.00 eV at +2, 0.01 eV at +1, 0.01 eV at 0, 0.01 eV at −1 and 0.02 eV at −2.", "The following capture's numbers are only for information, and aren't settled, since one of its two states isn't counted as stable. At a charge of 0 the defect can capture a hole from the valence-band top, which frees 0.91 eV. The atoms then rearrange, by 23.3 amu^½ Å in mass-weighted distance, and give 0.70 eV to phonons, so the emission peaks at 0.21 eV. An atom moves by 1.5 Å or more, even to the nearest copy of the final structure. Any error in DD-RSH-CAM's gap passes into these energies. So this capture's relaxation may include a step from one well to another, which one pair of parabolas doesn't describe, and no phonon energy, Huang–Rhys factor, barrier or width is given. This capture is at the level (+1/0), 0.91 eV above the valence-band top and 0.66 eV below the conduction-band bottom. That isn't among the levels above, since the state at a charge of +1 misses being stable by 0.28 eV where it comes nearest. In that state, with one unpaired electron and 55% of the atoms' spin on three Ga, one Mg and three As, it has 4 As at 2.54 Å and 6 Ga at 2.87 to 2.92 Å. The guest has a host atom's site at a charge of 0 but not at +1, so the zero-phonon line and any relaxation energy include that rearrangement, which a capture may not bring about."]}, "run_times": ["HSE06 single point, with a search for lower states, in our DFT code (54 atoms): 153 s on 8 vCPUs (AMD EPYC).", "HSE06 relaxation, with a search for lower states, in our DFT code (54 atoms): 97 s on 8 vCPUs (AMD EPYC).", "HSE06 band edges of the host in our DFT code (2 atoms): 4 s on 16 vCPUs (AMD EPYC).", "HSE06 relaxation, with a search for lower states, in our DFT code, 6 runs (55 atoms): 14 to 27 s each on one H200.", "DD-RSH-CAM single point, with a search for lower states, in our DFT code (54 atoms): 197 s on 8 vCPUs (AMD EPYC).", "DD-RSH-CAM relaxation, with a search for lower states, in our DFT code (54 atoms): 93 s on 8 vCPUs (AMD EPYC).", "DD-RSH-CAM band edges of the host in our DFT code (2 atoms): 6 s on 16 vCPUs (AMD EPYC).", "DD-RSH-CAM relaxation, with a search for lower states, in our DFT code, 6 runs (55 atoms): 21 to 40 s each on one H200.", "HSE06 relaxation, with a search for lower states, in our DFT code, 2 runs (55 atoms): 13 to 15 s each on one H100.", "DD-RSH-CAM relaxation, with a search for lower states, in our DFT code, 3 runs (55 atoms): 20 to 29 s each on one H100.", "DD-RSH-CAM single point, with a search for lower states, in our DFT code (55 atoms): 20 s on one H100.", "HSE06 single point of a reference in our DFT code (2 atoms): 17 s on 8 vCPUs (AMD EPYC).", "r²SCAN single point, with a search for lower states, in our DFT code, 3 runs (54 to 55 atoms): 32 to 80 s each on 8 vCPUs (AMD EPYC, AMD EPYC 9755, Intel Xeon).", "r²SCAN single point of a reference in our DFT code (2 atoms): 4 s on 8 vCPUs (AMD EPYC)."]}